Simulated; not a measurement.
{"formula": "CrVO3", "space_group": "P1", "property": "band gap", "method": {"name": "HSE06, without phonons or spin–orbit coupling", "program": "dft", "known_error": "In our tests on 44 magnetic insulators of 3d metals, HSE06 missed the measured gap, mostly an edge of absorption, by 0.7 eV on average, and was usually too wide."}, "notes": ["Whether the gap is direct is judged in the zone of the magnetic cell, which is twice as large as the crystal's primitive cell and folds its bands.", "Excitations within a partly filled d shell can absorb light far below this gap.", "The remaining notes are on the crystal's structure and ground state.", "r²SCAN+U can choose the wrong magnetic order, or give one to a crystal that really has none."], "values": {"band_gap_eV": 2.54, "gap_type": "indirect, but nearly direct", "least_direct_gap_eV": 2.55, "sizes_of_the_largest_moments_within_atomic_spheres_μB": {"Cr": 2.45, "V": 1.52}}, "structure": {"cell": {"a": 4.988, "b": 5.416, "c": 7.406, "alpha": 83.29, "beta": 90.02, "gamma": 89.87}, "sites": [["Cr", "1a", 0, 0, 0], ["Cr", "1a", -0.002, 0.6077, 0.8037], ["Cr", "1a", 0.4995, 0.1074, 0.3019], ["Cr", "1a", 0.4994, 0.4963, 0.9992], ["V", "1a", 0.5001, 0.1006, 0.8044], ["V", "1a", 0.5, 0.5037, 0.5012], ["V", "1a", 1.0054, 1.005, 0.4996], ["V", "1a", 1.0021, 0.6049, 0.297], ["O", "1a", 0.1578, 0.957, 0.2439], ["O", "1a", 0.1498, 0.6494, 0.5541], ["O", "1a", 0.1928, 0.3041, 0.9017], ["O", "1a", 0.3035, 0.8, 0.9026], ["O", "1a", 0.3463, 0.4536, 0.2463], ["O", "1a", 0.3505, 0.1454, 0.5537], ["O", "1a", 0.6534, 0.1506, 0.0562], ["O", "1a", 0.6515, 0.4577, 0.7502], ["O", "1a", 0.6955, 0.8032, 0.4007], ["O", "1a", 0.8043, 0.2998, 0.3994], ["O", "1a", 0.8443, 0.6512, 0.0518], ["O", "1a", 0.85, 0.9554, 0.7522]], "relaxed_in": "r²SCAN+U (U = 1 eV on Cr and 1 eV on V)", "starting_structure": "a calculated one from the Materials Project"}, "ground_state": {"method": "r²SCAN+U", "program": "dft", "energy_above_hull_meV_per_atom": 7, "band_gap_eV": 1.08, "magnetic_order": "antiferromagnetic"}, "run_times": {"this_property": ["HSE06 single point with band energies (40 atoms, 24 k-points, bands at 4 k-points, spin-polarised): 56 min on 32 vCPUs (AMD EPYC)."]}}